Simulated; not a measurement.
{"formula": "BiGa(SeO3)3", "space_group": "P2_12_12_1", "property": "relaxed structure and formation energy", "method": {"name": "r²SCAN", "program": "dft", "known_error": "On oxides and halides in our tests, it missed measured formation enthalpies by 0.07 eV per atom and volumes by 1% on average. Its competing phases and elements may have used any of our builds. Put on one zero, their energies agreed within 0.13 meV per atom in nine of ten, but about one magnetic run in fifty ended in another state."}, "notes": ["The values with spin–orbit coupling rest on a further run, with no atom moved. All the others leave it out. In our tests on four compounds of Pb, formation energies lay 0.12 eV per atom below measured enthalpies on average without the coupling, and 0.03 below with it.", "The hull is built from a list of measured and predicted phases of these elements, in the same method. Most of those were relaxed by a learned potential and then loosely by DFT, which in a few left the potential's cell as it was.", "Without spin–orbit coupling, which lowers free atoms of Tl, Pb, Bi and Po, the cohesive energy is too high.", "A label such as Se1 counts that element's sites, in the structure's order.", "Our list of phases has no other structure of this formula, so none was compared.", "With spin–orbit coupling a gap in r²SCAN is usually too narrow, so it needn't be nearer the real one than the gap without."], "caution": "Some of these results are doubtful; see the notes after them.", "values": {"formation_energy_eV_per_atom": -1.161, "energy_above_hull_meV_per_atom": 0, "cohesive_energy_eV_per_atom": 3.89, "band_gap_eV": 4.19, "gap_is_direct": true, "least_direct_gap_eV": 4.19, "density_g_per_cm3": 5.27, "volume_Å3_per_atom": 14.85, "magnetic_order": "none", "formation_energy_with_spin_orbit_eV_per_atom": -1.122, "band_gap_with_spin_orbit_eV": 3.61, "least_direct_gap_with_spin_orbit_eV": 3.63, "dimensions_of_bonding": 3, "is_polar": false, "nearest_neighbours_Å": {"Se–O": 1.69, "Ga–O": 1.94, "Bi–O": 2.21}, "neighbours": {"Bi": "7 O at 2.21 to 2.72 Å [1 more O at 3.06 Å]", "Ga": "6 O at 1.94 to 2.04 Å [GaO₆ octahedron, angles 81 to 98°]", "Se1, Se2 and Se3": "3 O at 1.69 to 1.74 Å [SeO₃ trigonal pyramid]", "O1, O3, O5 and O6": "1 Se at 1.69 to 1.71 Å and 1 Ga at 1.94 to 1.98 Å (Se–O–Ga 119 to 133°)", "O2 and O4": "1 Se at 1.73 to 1.74 Å and 2 Bi (1 at 2.23 to 2.31 and 1 at 2.63 to 2.65 Å)", "O7 and O8": "1 Se at 1.71 to 1.73 Å, 1 Ga at 2.00 to 2.04 Å (Se–O–Ga 116 to 133°) and 1 Bi at 2.57 to 2.72 Å", "O9": "1 Se at 1.71 Å and 1 Bi at 2.21 Å (Se–O–Bi 145°)"}, "shortest_distances_of_other_pairs_Å": {"Bi–Ga": 3.82, "Bi–Bi": 3.91}, "lowest_mixture_of_other_formulas": [{"formula": "Bi2(SeO3)3", "space_group": "P2_1/c", "share_of_atoms": 0.5, "formation_energy_eV_per_atom": -1.053, "structure_is_from": "the Materials Project"}, {"formula": "Ga2(SeO3)3", "space_group": "P6_3/m", "share_of_atoms": 0.5, "formation_energy_eV_per_atom": -1.233, "structure_is_by_analogy": true}], "energy_above_that_mixture_meV_per_atom": -18}, "structure": {"cell": {"a": 7.531, "b": 8.63, "c": 12.791}, "sites": [["Bi", "4a", 0.2148, 0.209, 0.0314], ["Ga", "4a", 0.2515, 0.2256, 0.3294], ["Se", "4a", 0.0668, 0.4472, 0.8215], ["Se", "4a", 0.0756, 0.9021, 0.2777], ["Se", "4a", 0.0894, 0.4018, 0.5425], ["O", "4a", 0.039, 0.6414, 0.8264], ["O", "4a", 0.0436, 0.3976, 0.9523], ["O", "4a", 0.0552, 0.08, 0.3336], ["O", "4a", 0.084, 0.6021, 0.5474], ["O", "4a", 0.1189, 0.3784, 0.4126], ["O", "4a", 0.136, 0.8842, 0.9481], ["O", "4a", 0.141, 0.3414, 0.2063], ["O", "4a", 0.1459, 0.9006, 0.7135], ["O", "4a", 0.1689, 0.7898, 0.373]], "relaxed_in": "r²SCAN", "before_relaxation": {"source": "a calculated one from the Open Quantum Materials Database", "space_group": "P2_12_12_1", "cell": {"a": 7.493, "b": 8.574, "c": 12.569}, "sites": [["Bi", "4a", 0.2115, 0.199, 0.0312], ["Ga", "4a", 0.2497, 0.2207, 0.3309], ["Se", "4a", 0.0644, 0.4569, 0.8237], ["Se", "4a", 0.074, 0.9022, 0.2739], ["Se", "4a", 0.0891, 0.4051, 0.5442], ["O", "4a", 0.0303, 0.655, 0.8282], ["O", "4a", 0.0383, 0.4046, 0.9576], ["O", "4a", 0.0468, 0.0803, 0.3368], ["O", "4a", 0.0814, 0.6078, 0.5531], ["O", "4a", 0.1274, 0.3892, 0.4101], ["O", "4a", 0.1427, 0.8884, 0.9559], ["O", "4a", 0.1443, 0.3374, 0.2037], ["O", "4a", 0.1539, 0.9123, 0.7132], ["O", "4a", 0.1821, 0.7847, 0.3655]]}}, "notes_on_the_results": {"notes": ["DFT reaches this structure both by itself and after a learned potential has taken the relaxation's first steps. No distortion of lower symmetry was looked for, except any that an order of spins or orbitals brings, so the crystal may be unstable against one.", "Through its 7 O, Bi shares edges with 2 Bi, 1 Ga and 1 Se, and corners with 5 Se. Through its 6 O, Ga shares an edge with 1 Bi, and corners with 6 Se. Through its 3 O, Se1 shares an edge with 1 Bi, and corners with 1 Bi and 2 Ga. Through their 3 O, Se2 and Se3 each share corners with 2 Bi and 2 Ga.", "The formation energy is relative to rhombohedral Bi, α-Ga, trigonal Se and O₂ molecules.", "The relaxed crystal is itself among the listed phases, one from OQMD.", "No moments survive from a start with parallel spins.", "The band gap is direct, at Γ.", "Its band edges weren't searched for again with spin–orbit coupling, so its gap with that may be too wide.", "Without spin–orbit coupling, a wide gap in r²SCAN of an oxide of Bi is typically within about 10% of the measured edge of absorption."]}, "run_times": {"relaxation_and_ground_state": ["The learned potential PET-MAD, first guess at the structure, which DFT may not use (56 atoms): 14 s on 4 vCPUs (Intel Xeon).", "r²SCAN single point, 3 runs (56 atoms): from 33 s to 54 s (both of those: 18 k-points, spin-polarised) on 16 vCPUs, summing to 2.0 min.", "r²SCAN single point (56 atoms, 8 k-points): 29 s on 4 vCPUs (AMD EPYC).", "r²SCAN relaxation, 2 runs (56 atoms): 18 s (8 k-points, 7 steps) and 48 s (18 k-points, 6 steps) on 16 vCPUs (AMD EPYC).", "r²SCAN single point with band energies, 2 runs (56 atoms, 18 k-points): 25 s (bands at 5 k-points) and 54 s (bands at 44 k-points) on 16 vCPUs (AMD EPYC).", "r²SCAN+SOC single point with band energies (56 atoms, 8 k-points, bands at 11 k-points): 1.7 min on 16 vCPUs (AMD EPYC).", "Together these used 1.7 vCPU-hours."]}}